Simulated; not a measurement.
{"formula": "Ag2HgSiSe2S2", "space_group": "Fmm2", "property": "point defect", "of": {"defect": "Se vacancy"}, "method": {"name": "r²SCAN supercell at one k-point, searched from several starting structures in PBEsol, corrected for its size, and set against HSE06's band edges", "program": "VASP 6.6.1, with our DFT code for the band edges and the permittivity, and pydefect 0.10.1 for the correction", "known_error": "Seven anion vacancies' levels were 0.6 eV from measured ones on average; formation energies were 0.5 eV off for Schottky and Frenkel pairs, nearly all in halides, and a like calculation of neutral oxygen vacancies was 0.8 eV off."}, "notes": ["Charges from +2 to 0 were calculated, in a supercell of 48 atoms whose images lie 10.9 Å apart. There, at one mean-value k-point, away from Γ, VASP relaxed eight defect structures with PBEsol, and then, with r²SCAN, the best at each charge that the defect held. A relaxation stops, often at its first step in the second functional, once it is predicted to gain under 4 meV more in the first or 8 meV in the second, and that gain is counted. One that runs out of steps may have up to 50 meV left. The size correction (after Kumagai and Oba) uses a static permittivity taken as 10.2 to 18.2 by axis. In our DFT code's perturbation theory with r²SCAN a polar vibration is too near zero in frequency to fix the permittivity, and that vibration is taken as real and very soft.", "The remaining notes are on the crystal's structure and ground state.", "r²SCAN puts Cu's and Ag's filled d levels too high, so such a compound's gap is typically 0.6 to 1.1 eV too narrow, and can close."], "caution": "Some of these results are doubtful; see the notes after them.", "structure": {"cell": {"a": 8.013, "b": 8.198, "c": 11.757}, "sites": [["Ag", "8b", 0.25, 0.25, 0], ["Hg", "4a", 0, 0, 0.2456], ["Si", "4a", 0, 0, 0.7285], ["Se", "8c", 0, 0.2166, 0.8525], ["S", "8d", 0.2166, 0, 0.6229]], "relaxed_in": "r²SCAN", "starting_structure": "a calculated one from the Open Quantum Materials Database"}, "values": {"host_band_gap_eV": 1.06, "stable_charges": [2, 0], "further_charges_may_be_stable": true, "transition_levels": [{"charges": "+2/0", "above_valence_band_eV": 0.31, "below_conduction_band_eV": 0.75}], "formation_energy_with_fermi_level_at_valence_band_top_eV": {"+2": 0.65, "0": 1.27}, "formation_energy_with_fermi_level_in_mid_gap_eV": 1.27, "growth_for_these_energies": {"favours_the_defect": "most", "chemical_potentials_from_elements_at_0_K_eV": {"Se": -0.43}, "in_equilibrium_with": ["the phases into which the crystal would decompose, in its place", "elemental Ag", "solid SiS₂ from the Materials Project", "solid Ag₁₀Si₃S₁₁ from the Materials Project", "solid Ag₈SiSe₆ from Alexandria"]}, "opposite_growth": {"chemical_potentials_from_elements_at_0_K_eV": {"Se": -0.03}, "in_equilibrium_with": ["the phases into which the crystal would decompose, in its place", "solid SiS₂ from the Materials Project", "solid Ag₁₀Si₃S₁₁ from the Materials Project", "solid Ag₈SiSe₆ from Alexandria", "solid AgSe₂ (structure by analogy)"], "adds_to_formation_energy_eV": 0.4}}, "ground_state": {"method": "r²SCAN", "program": "our DFT code", "energy_above_hull_meV_per_atom": 41, "magnetic_order": "none"}, "notes_on_the_results": {"notes": ["Aligned by the mean electrostatic potential, HSE06's valence-band top lies 0.41 eV below r²SCAN's, and its conduction-band bottom 0.22 eV above r²SCAN's, whose gap is 0.43 eV with the supercell's settings. These values leave out spin–orbit coupling, which hardly changes the ground state's gap. Unless it is said below, a deep level stays put while those edges move, so its depth changes by that edge's shift.", "The level (+2/0) takes more than one electron at once, and there the charge +1 lies at most 0.31 eV higher (which is what a free hole adds to the charge of 0), so the size of any negative U isn't known.", "At a charge of +2, its nearest Si (at first 2.30 Å away) moves about 0.7 Å outwards, its nearest Hg (at first 2.64 Å away) moves about 0.7 Å outwards, and its 2 nearest Ag (at first 2.66 Å away) move about 0.65 Å outwards. At a charge of 0, one Hg atom nearby moves 1.6 Å towards the site, and then has 1 Si at 2.55 Å and 2 S at 2.89 to 3.10 Å.", "These energies put the crystal 41 meV per atom above its competing phases of other formulas, so it is taken as level with them, which narrows the chemical potentials' range or fixes them.", "No run was made at a negative charge, since the search stops where PBEsol shows no level of the defect's own for more electrons, so such a state isn't ruled out.", "The level (+2/0) lies inside r²SCAN's own valence band, and would leave the gap if it moved with that edge to HSE06's. Only the nearest neighbours are listed, so longer bonds may be left out."]}, "run_times": {"this_property": ["Our DFT code, r²SCAN single point (8 atoms, 4×4×4 k-mesh): 10 s on 4 vCPUs (AMD EPYC).", "Our DFT code, HSE06 single point with band energies (8 atoms, 75 k-points, bands at 3 k-points): 77 s on 16 vCPUs (AMD EPYC).", "Our DFT code, r²SCAN single point with band energies (8 atoms, 5×5×5 k-mesh, bands at 4 k-points): 13 s on 4 vCPUs (AMD EPYC).", "Our DFT code, r²SCAN DFPT Γ-point phonons, permittivity and Born charges with their ground state (8 atoms, 200 k-points, further k-points of its own for the field's response): 97 s on 16 vCPUs (AMD EPYC).", "Our DFT code, r²SCAN DFPT Γ-point phonons with their ground state (8 atoms, 864 k-points): 1.8 min on 16 vCPUs (AMD EPYC).", "pydefect, finite-size charge corrections, 8 runs: 2 to 4 s each on 4 vCPUs (AMD EPYC), summing to 21 s.", "Its runs, timed or not, include those on the perfect crystal, and any on an element, but not those behind its hull of competing phases."]}}